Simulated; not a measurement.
{"series": "O K edges: perfect cells of amorphous In–Ga–Zn oxides with In:Ga = 5:1", "what_changes": "Zn's share of the cations, and the rate of cooling where the members' names differ in it", "about": "These values are gathered from the members' own records, and the series may have further members that aren't given here. A pair of members is compared in the methods that have both. The methods disagree on it if two put it in opposite orders, each by more than any stated margin, and it's otherwise too close to tell if one is within that margin. Signs are counted likewise. A percentage is null where the mean size is within the margin. Agreement between methods doesn't show that they're right.", "quantities": [{"quantity": "the mean over a film of the edge of an O drawn at random, in eV", "methods_and_checks": ["Plane-wave PAW DFT in VASP 6.6.1, with the potentials In_d, Ga_d_GW, Zn, O and H, at 450 eV, in a periodic amorphous cell of about 72 metal atoms, made self-consistent at the one k-point (¼, ¼, ¼). Each run begins with a rough one in PBEsol, which in a charged cell gives a BRMIX warning, as it starts from neutral atoms. Every run is a single point at a structure that r²SCAN relaxed in our DFT code, in a cell that a learned potential had quenched. The O K edge is the absorption of X-rays by one O's 1s electron, in the dipole approximation, as the mean of three polarisations. The cell is made self-consistent, without spin, with a whole 1s electron or half of one taken from that O and from the cell, in the meta-GGA r²SCAN or LAK. With that density held, the empty levels are found at four special k-points. A line's energy is its level, plus the cost in total energy of the whole hole in the same functional, plus one constant for each method, which puts crystalline ZnO's highest peak at 537.6 eV, the median of seven published spectra, which span 1.1 eV. Lines are Gaussians, 1 eV wide at half height, and there are no vibrations or excitations of a second electron. Everything is for 528 to 548 eV. The edge is where the cross-section first reaches 0.25 Mb, the mean energy is weighted by it, and a peak is a maximum that stands out by 3% of the highest. An initial-state shift is the depth of r²SCAN's 1s level with no hole, less the mean in the perfect cell. The O were drawn at random. In, Ga and Zn count as bonded to O within 2.65, 2.35 and 2.5 Å, and to H within 2.45, 2.2 and 2.25, and H to O within 1.3. At three sites in r²SCAN with a whole hole, a 3×3×3 mesh in place of the four k-points changed the cross-section by 1% on average, and moved the edge and peaks by at most 0.1 eV, though a faint peak can come or go. No larger cell was tried, and no second code has repeated a spectrum. Six measured peaks of crystalline β-Ga₂O₃, In₂O₃ and Mg(OH)₂ were compared with our nearest ones. On the scale that we had fixed beforehand, from the highest peaks of ZnO and MgO, r²SCAN's with a whole hole were 1.0 eV off on average, or 30% of the peaks' spacing, which misses our bar of 15%. That matched different peaks of MgO, so after seeing the spectra we set the scale here on ZnO alone. On it the miss is 0.5 eV (15%) with a whole hole in either functional, which is no fresh test. Half a hole does as well on the oxides, but gives no separate first peak in the hydroxide. The heights weren't checked, and we found no measured spectrum of a film like these or of a defect. The methods share their atoms, so they can agree on a difference that is only the sample's scatter."], "members": [{"member": "In:Ga:Zn = 5:1:3, cooled at 10 K/ps", "note": "Over 48 values, with a standard error of about 0.07.", "r²SCAN, whole hole": 531.77, "r²SCAN, half a hole": 531.65, "LAK, whole hole": 531.72}, {"member": "In:Ga:Zn = 5:1:6, cooled at 10 K/ps", "note": "Over 56 values, with a standard error of about 0.05.", "r²SCAN, whole hole": 531.72, "r²SCAN, half a hole": 531.56, "LAK, whole hole": 531.67}], "agreement": {"margin": 0.1, "all methods": {"on_each_member's_sign": {"agree": 2, "disagree": 0}, "on_each_pair's_order": {"agree": 0, "disagree": 0, "too_close_to_tell": 1}}, "r²SCAN, half a hole against r²SCAN, whole hole": {"on_each_member's_sign": {"agree": 2, "disagree": 0}, "on_each_pair's_order": {"agree": 0, "disagree": 0, "too_close_to_tell": 1}, "mean_difference": -0.14, "mean_absolute_difference_as_percent_of_the_mean_size": 0.0, "mean_absolute_difference_in_changes_between_members_as_percent_of_their_mean_size": null}, "LAK, whole hole against r²SCAN, whole hole": {"on_each_member's_sign": {"agree": 2, "disagree": 0}, "on_each_pair's_order": {"agree": 0, "disagree": 0, "too_close_to_tell": 1}, "mean_difference": -0.05, "mean_absolute_difference_as_percent_of_the_mean_size": 0.0, "mean_absolute_difference_in_changes_between_members_as_percent_of_their_mean_size": null}}}, {"quantity": "the mean over a film of the mean energy of an O drawn at random, in eV", "methods_and_checks": ["Plane-wave PAW DFT in VASP 6.6.1, with the potentials In_d, Ga_d_GW, Zn, O and H, at 450 eV, in a periodic amorphous cell of about 72 metal atoms, made self-consistent at the one k-point (¼, ¼, ¼). Each run begins with a rough one in PBEsol, which in a charged cell gives a BRMIX warning, as it starts from neutral atoms. Every run is a single point at a structure that r²SCAN relaxed in our DFT code, in a cell that a learned potential had quenched. The O K edge is the absorption of X-rays by one O's 1s electron, in the dipole approximation, as the mean of three polarisations. The cell is made self-consistent, without spin, with a whole 1s electron or half of one taken from that O and from the cell, in the meta-GGA r²SCAN or LAK. With that density held, the empty levels are found at four special k-points. A line's energy is its level, plus the cost in total energy of the whole hole in the same functional, plus one constant for each method, which puts crystalline ZnO's highest peak at 537.6 eV, the median of seven published spectra, which span 1.1 eV. Lines are Gaussians, 1 eV wide at half height, and there are no vibrations or excitations of a second electron. Everything is for 528 to 548 eV. The edge is where the cross-section first reaches 0.25 Mb, the mean energy is weighted by it, and a peak is a maximum that stands out by 3% of the highest. An initial-state shift is the depth of r²SCAN's 1s level with no hole, less the mean in the perfect cell. The O were drawn at random. In, Ga and Zn count as bonded to O within 2.65, 2.35 and 2.5 Å, and to H within 2.45, 2.2 and 2.25, and H to O within 1.3. At three sites in r²SCAN with a whole hole, a 3×3×3 mesh in place of the four k-points changed the cross-section by 1% on average, and moved the edge and peaks by at most 0.1 eV, though a faint peak can come or go. No larger cell was tried, and no second code has repeated a spectrum. Six measured peaks of crystalline β-Ga₂O₃, In₂O₃ and Mg(OH)₂ were compared with our nearest ones. On the scale that we had fixed beforehand, from the highest peaks of ZnO and MgO, r²SCAN's with a whole hole were 1.0 eV off on average, or 30% of the peaks' spacing, which misses our bar of 15%. That matched different peaks of MgO, so after seeing the spectra we set the scale here on ZnO alone. On it the miss is 0.5 eV (15%) with a whole hole in either functional, which is no fresh test. Half a hole does as well on the oxides, but gives no separate first peak in the hydroxide. The heights weren't checked, and we found no measured spectrum of a film like these or of a defect. The methods share their atoms, so they can agree on a difference that is only the sample's scatter."], "members": [{"member": "In:Ga:Zn = 5:1:3, cooled at 10 K/ps", "note": "Over 48 values, with a standard error of about 0.04.", "r²SCAN, whole hole": 538.43, "r²SCAN, half a hole": 538.63, "LAK, whole hole": 538.4}, {"member": "In:Ga:Zn = 5:1:6, cooled at 10 K/ps", "note": "Over 56 values, with a standard error of about 0.03.", "r²SCAN, whole hole": 538.4, "r²SCAN, half a hole": 538.58, "LAK, whole hole": 538.37}], "agreement": {"margin": 0.05, "all methods": {"on_each_member's_sign": {"agree": 2, "disagree": 0}, "on_each_pair's_order": {"agree": 0, "disagree": 0, "too_close_to_tell": 1}}, "r²SCAN, half a hole against r²SCAN, whole hole": {"on_each_member's_sign": {"agree": 2, "disagree": 0}, "on_each_pair's_order": {"agree": 0, "disagree": 0, "too_close_to_tell": 1}, "mean_difference": 0.19, "mean_absolute_difference_as_percent_of_the_mean_size": 0.0, "mean_absolute_difference_in_changes_between_members_as_percent_of_their_mean_size": null}, "LAK, whole hole against r²SCAN, whole hole": {"on_each_member's_sign": {"agree": 2, "disagree": 0}, "on_each_pair's_order": {"agree": 0, "disagree": 0, "too_close_to_tell": 1}, "mean_difference": -0.03, "mean_absolute_difference_as_percent_of_the_mean_size": 0.0, "mean_absolute_difference_in_changes_between_members_as_percent_of_their_mean_size": null}}}]}